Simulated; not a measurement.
{"formula": "Rb4BeH6", "space_group": "Cm", "property": "orbital make-up of the electronic states", "method": {"name": "r²SCAN, with Löwdin's projections of the states", "program": "our DFT code", "known_error": "In our tests on 61 crystals, our DFT code and VASP agreed within 0.05 eV on a centre and 1 point on a share nine times in ten, but another choice of orbitals often changes a share by 10 to 60% of itself, and typically moves a centre by 0.1 eV, or by 0.3 for an early metal's d and 0.7 for a metal's p."}, "notes": ["Our DFT code projects the states on free atoms' orbitals, made orthogonal by Löwdin's method, and our own script averages over energy, so counts and shares are approximate.", "A shell's centre is the mean energy of the middle 80% of its filled states, over all its element's atoms, and its marks are the means around their 10% and 90% points. Its count includes its share of the bonds, so a formally empty shell has one too.", "Energies are from the valence-band top, and states are counted down to −12 eV, or −17 for Rb 4p. A shell may have gaps between its marks, so its centre is a mean and needn't be a level. Weight in a distant band can pull a mark far out, and the centre too.", "The shares of the highest filled and the lowest empty state are means over any states that are degenerate with them. Those within 0.3 eV can differ, since a flatter band nearby can outweigh that state.", "These states are calculated without spin–orbit coupling, which would split Rb 4p.", "The remaining notes are on the crystal's structure and ground state.", "The gap in r²SCAN is typically 20 to 30% too narrow, by our tests."], "caution": "Some of these results are doubtful; see the notes after them.", "structure": {"cell": {"a": 11.538, "b": 5.712, "c": 8.224, "beta": 118.99}, "sites": [["Rb", "2a", 0, 0, 0], ["Rb", "2a", 0.2129, 0, 0.7249], ["Rb", "2a", 0.4358, 0, 0.4993], ["Rb", "2a", 0.7425, 0, 0.1546], ["Be", "2a", 0.7426, 0, 0.5306], ["H", "2a", 0.2698, 0, 0.1002], ["H", "2a", 0.4916, 0, 0.8755], ["H", "2a", 0.7355, 0, 0.7041], ["H", "2a", 0.882, 0, 0.5674], ["H", "4b", 0.1759, 0.2919, 0.4214]], "relaxed_in": "r²SCAN", "starting_structure": "a calculated one from the Alexandria database"}, "values": {"filled_shells": {"Rb 4p": {"electrons_per_atom": 6.0, "centre_eV": -10.71, "lower_mark_eV": -11.1, "upper_mark_eV": -10.4}, "H 1s": {"electrons_per_atom": 1.4, "centre_eV": -1.28, "lower_mark_eV": -3.9, "upper_mark_eV": -0.2}}, "shares_within_0.3_eV_of_the_valence_band_top_percent": {"H 1s": 86, "the rest": 14}, "shares_within_0.3_eV_of_the_conduction_band_bottom_percent": {"H 1s": 6, "the rest": 94}, "shares_of_the_highest_filled_state_percent": {"H 1s": 91, "the rest": 9}, "shares_of_the_lowest_empty_state_percent": {"H 1s": 4, "the rest": 96}}, "ground_state": {"method": "r²SCAN", "program": "our DFT code", "energy_above_hull_meV_per_atom": 60, "magnetic_order": "none"}, "notes_on_the_results": {"notes": ["The highest energy at which Rb 4p holds most of the states is −10.36 eV, and the next band begins 5.85 eV above that.", "The rest of the states lies in shells that aren't named, such as most elements' outer s, or in no orbital, as between the atoms. At the conduction-band bottom it is so large that the named shells are a poor description. Most metals' empty p shells aren't projected on, so their neighbours' counts and shares take in part of that weight.", "The remaining notes are on the crystal's structure and ground state.", "The crystal's relaxation began in space group Cc with 22 atoms in the primitive cell, and ended within 0.03 Å of the higher symmetry of space group Cm."]}, "run_times": {"this_property": ["Our DFT code, r²SCAN single point with density of states (11 atoms, 6×6×6 k-mesh, 12×12×12 k-mesh for the density of states): 53 s on 16 vCPUs (Intel Xeon)."]}}